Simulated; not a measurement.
{"formula": "SrAu5In", "space_group": "I-4m2", "property": "optical response and colour of a metal", "method": {"name": "r²SCAN", "program": "dft", "known_error": "In our tests on 21 metals, its reflectance near 633 nm missed the measured one by 4 percentage points in the median, but by 19 to 28 in copper, TiN and AuAl₂, and in an earlier test by 38 in VN."}, "notes": ["The spectrum is that of independent particles, without local fields or spin–orbit coupling. The free electrons' damping isn't calculated, but taken as 0.1 eV. The transitions between bands are smeared by 0.1 eV, and their lifetimes, which would smooth peaks and dips, are left out.", "A reflectance is a flat surface's at normal incidence, and the colour is that of its mirror reflection in daylight. They and ε are means over polarisations. The film is free-standing and has that mean ε, and the sunlight is AM1.5G. The sphere is far smaller than the wavelength, and a value for a range is a mean over photon energy. The dip is the lowest clear local minimum from 390 to 750 nm, and its place is only rough.", "r²SCAN puts the filled d bands of Au too high, so any transitions from them begin too low, in a true metal by some tenths of an eV.", "The lowest plasmon is taken as the first energy at which ε₁ rises through zero with an ε₂ under 2, or under 5 if that zero is sharp."], "structure": {"cell": {"a": 7.281, "c": 5.483}, "sites": [["Sr", "2a", 0, 0, 0], ["Au", "2c", 0, 0.5, 0.25], ["Au", "8g", 0.3068, 0.3068, 0], ["In", "2d", 0, 0.5, 0.75]], "relaxed_in": "r²SCAN", "starting_structure": "a calculated one from the Materials Project"}, "values": {"unscreened_plasma_energy_of_free_electrons_eV": 4.62, "least_unscreened_plasma_energy_over_polarisations_eV": 4.38, "polarisation_of_plasmon_and_onset": "none, as they are those of the mean ε", "lowest_plasmon_eV": null, "interband_onset_eV": null, "reflectance_percent": {"450 nm": 58, "550 nm": 69, "633 nm": 68, "650 nm": 67}, "permittivity_at_633_nm": {"ε1": -11, "ε2": 23}, "dip_in_reflectance": {"wavelength_nm": 690, "reflectance_percent": 66}, "interband_ε2": {"0.5 eV": 60, "0.75 eV": 56, "1 eV": 45, "1.25 eV": 30, "1.5 eV": 26, "2 eV": 22, "3 eV": 7.1, "5 eV": 4.5}, "plasmonic_quality_−ε1/ε2_at_633_nm": 0.46, "colour_CIELAB": {"L*": 86, "a*": -3, "b*": 9, "C*": 9}, "sunlight_absorbed_by_an_opaque_piece_percent": 33, "daylight_through_a_10_nm_film_percent": 26, "width_of_hyperbolic_range_eV": 0.0, "absorption_of_a_small_sphere_in_water_um2_per_um3": {"400 to 700 nm": 23, "700 to 1350 nm": 4.3}, "mean_interband_ε2_from_800_to_2500_nm": 42}, "ground_state": {"method": "r²SCAN", "program": "dft", "energy_above_hull_meV_per_atom": 0, "magnetic_order": "none"}, "notes_on_the_results": {"notes": ["The free electrons' plasma energy is 4.62 eV (4.7 across c and 4.4 along c). The mean ε₁ first rises through zero at 6.69 eV, but with an ε₂ of 3.5 that is too damped to count as a plasmon. With such a loss a zero counts only if its width is under a fifth of its energy, and this one's width is more than that energy. The mean ε has no plasmon up to 23 eV.", "The mean ε₂ of the transitions between bands is already over 1 at 0.3 eV, the lowest energy that is looked at, so no onset is given.", "At 633 nm, depending on the polarisation, it reflects 69% across c and 66% along c, a contrast of 3 points.", "The absorption of a small sphere of it in water has no strong, clear peak between 0.5 and 5 eV, but rises to 103 μm² per μm³ by 5 eV. The sphere's plasmon needs ε₁ near −3.5 and a small ε₂.", "From 5.68 eV to 6.02 eV, ε₁ is negative for one polarisation and positive for another, and that is the widest of several such stretches. But to count as hyperbolic it has to be larger in size than ε₂ in both, and no such range is 0.05 eV wide. Within that stretch it comes nearest at 5.92 eV, where ε is −0.27 + 3.9i across c and 0.29 + 4.3i along c."]}, "run_times": {"this_property": ["r²SCAN single point with independent-particle optics (7 atoms, 8×8×8 k-mesh, 107 bands, k·p interpolation between the k-points): 92 s on 4 vCPUs (AMD EPYC)."]}}